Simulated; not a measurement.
{"material": "amorphous Al₃O₃N", "defect": "interstitial Al", "method": "These results are calculated by density functional theory, in the hybrid HSE06 unless a key names another functional. The film is modelled by 6 periodic cells, with no surface, which were chosen from 12 for a low energy and a wide gap. First the learned potential PET-MAD-S 1.6 quenched them from the melt at about 60 K/ps, with springs to keep hot anions from pairing. r²SCAN then aged each by keeping whichever of over 100 local disturbances lowered it, and r²SCAN+rVV10 relaxed it to zero stress. Plain r²SCAN then relaxed its atoms once more. Each site is a random hollow of a cell. The film only relaxes about the defect, and isn't melted or annealed with it. The search can move the defect by a bond or more, and to another place at each charge. Our plane-wave PAW DFT code relaxed each charge at fixed volume and spin, first in r²SCAN (500 eV) from distorted starts and from the neighbouring charges' structures, and then in HSE06 (450 eV) from the best of those, at the k-point (¼, ¼, ¼), with Γ too for the band edges. Spin–orbit coupling and zero-point motion are left out. Charged cells have Kumagai and Oba's correction, and vertical levels that of Gake et al., both in our own code, with the film's dielectric constants from perturbation theory in r²SCAN, at Γ in one to three of its cells.", "known_error": "In our tests, mostly on vacancies, H and main-group guests in oxides and nitrides, a site's thermodynamic level in HSE06 moved by 0.05 eV in VASP at the same structures (root mean square), by 0.2 in a cell four times as large, and by 0.2 with 60% more starts, which moved a mean of six sites by 0.1. Most hardly moved, and a few by 1 eV or more. Those starts moved HSE06's vertical levels by 0.4 eV, and formation energies in both HSE06 and r²SCAN by 0.2, apart from two sites in Si₃N₄. Where we compared them, HSE06's gaps of such cells lay from about 1.5 eV under measured ones (SiO₂ and AlN) to about 1 over (Nb₂O₅), so whether a level near an edge is in a real film's gap isn't settled.", "check_against_measurements": "We found no measured level of an identified defect in an amorphous nitride. In HSE06, eleven vertical levels in amorphous oxides were 0.9 eV from measured absorption, photoemission and detrapping energies (root mean square), which misses our bar of 0.6, though an absorption also has the attraction that these leave out. The error in a change was 1.2 eV, against 2.1 for predicting none. HSE06's thermodynamic levels in two silicate glasses failed against redox potentials in melts: under 80% of pairs were in order, and changes were worse than predicting none. A melt compensates each charge and these cells don't, and the errors follow the defect's charge, by about 1 eV for each unit.", "definitions": "A level is the Fermi level at which two relaxed charges are equal in energy, whatever barrier lies between them. A vertical level keeps the atoms of its first charge, and has no attraction between electron and hole. Each method's edges are its own highest filled and lowest empty levels of the same cell with nothing added. They can be tail states, and they and the film's own traps can lie on the miscoordinated atoms that a fast quench leaves. U is the level at which a charge gains an electron less that at which it loses one. It is given only at sites where every carrier is on or beside the defect, so its mean needn't be the difference of the mean levels. A carrier counts as spread if under about half of it lies in a sphere of 15 atoms' volume. So small a cell can't hold a shallow, hydrogen-like state. A state with no unpaired electron is spin-restricted. Each method has its own state of each charge, which is the lowest that it found, except that one with a spread carrier has to be 0.7 eV lower to count, and one with a carrier trapped elsewhere 0.5 eV. Charges that weren't tried can be lower, as the film itself can trap further carriers. A bond is any contact within 0.45 Å of the covalent radii's sum that no third atom bridges at over 80°. Formation energies have the Fermi level at the method's own valence edge, and exchange atoms with fcc Al. They leave out what the glass itself gained, where undoing the defect shows a gain. An atom's spin or share is that in its Voronoi cell.", "charges_tried": ["+3", "+2", "+1"], "site": "3 of 6", "place_angstrom": [0.94, 4.82, 8.92], "the_host_cells_atoms_by_number_of_bonds_in_r2scan": {"Al": {"4": 30, "5": 18}, "N": {"4": 16}, "O": {"2": 2, "3": 42, "4": 4}}, "structure_before_relaxing_made_from_the_r2scan_host": {"lattice_angstrom": [[10.847, -0.147, 0.051], [-0.147, 10.408, 0.004], [0.052, 0.003, 10.588]], "positions_angstrom": {"Al1": [5.86, 2.33, 2.82], "Al2": [1.14, 2.17, 2.41], "Al3": [4.69, 9.88, 2.21], "Al4": [3.04, 9.25, 5.79], "Al5": [9.18, 1.27, 5.56], "Al6": [9.52, 7.9, 7.76], "Al7": [4.68, 2.75, 0.03], "Al8": [5.92, 0.43, 5.23], "Al9": [10.06, 4.05, 5.0], "Al10": [2.42, 0.37, 0.4], "Al11": [1.99, 4.56, 0.81], "Al12": [1.47, 9.47, 2.86], "Al13": [9.42, 0.14, 8.49], "Al14": [7.47, 4.76, 3.58], "Al15": [8.58, 6.96, 5.3], "Al16": [4.9, 5.18, 2.05], "Al17": [6.89, 4.05, 8.96], "Al18": [5.64, 7.98, 4.81], "Al19": [2.44, 7.37, 8.73], "Al20": [6.34, 5.87, 6.72], "Al21": [0.89, 0.47, 5.05], "Al22": [10.2, 4.46, 2.13], "Al23": [5.68, 1.52, 8.08], "Al24": [4.37, 9.82, 9.83], "Al25": [8.96, 5.16, 7.71], "Al26": [10.89, 2.48, 7.29], "Al27": [6.15, 7.39, 1.9], "Al28": [7.28, 9.1, 10.59], "Al29": [8.81, 2.18, 2.23], "Al30": [2.03, 5.33, 3.52], "Al31": [9.88, 5.41, 10.22], "Al32": [7.65, 1.55, 0.05], "Al33": [7.11, 3.13, 5.82], "Al34": [10.86, 2.39, 10.4], "Al35": [1.05, 7.64, 5.66], "Al36": [4.49, 4.1, 4.77], "Al37": [3.51, 6.43, 6.39], "Al38": [8.67, 9.84, 3.88], "Al39": [9.2, 7.65, 2.17], "Al40": [1.35, 4.98, 6.85], "Al41": [6.47, 8.73, 7.71], "Al42": [3.14, 1.87, 6.47], "Al43": [3.14, 7.53, 0.86], "Al44": [1.42, 9.88, 8.01], "Al45": [0.61, 7.22, 1.1], "Al46": [10.03, 10.27, 1.04], "Al47": [3.24, 3.97, 8.44], "Al48": [5.34, 6.79, 9.55], "N49": [9.84, 6.17, 1.33], "N50": [2.04, 6.25, 1.81], "N51": [10.41, 4.31, 6.87], "N52": [2.11, 8.34, 7.2], "N53": [4.8, 6.65, 0.9], "N54": [2.94, 9.36, 1.62], "N55": [2.71, 5.7, 8.02], "N56": [0.28, 4.31, 0.18], "N57": [7.26, 4.31, 7.17], "N58": [1.93, 5.99, 5.39], "N59": [0.84, 1.2, 0.79], "N60": [6.37, 2.37, 9.6], "N61": [6.18, 3.52, 4.22], "N62": [-0.07, 8.85, 1.8], "N63": [8.71, -0.05, 10.26], "N64": [1.57, 9.09, 4.64], "O65": [4.05, 1.11, 0.27], "O66": [1.88, 3.29, 7.37], "O67": [5.08, 3.45, 1.61], "O68": [7.68, 0.53, 4.61], "O69": [6.18, 9.21, 5.92], "O70": [4.01, 10.74, 5.91], "O71": [8.46, 3.96, 2.39], "O72": [9.21, 0.36, 2.44], "O73": [1.53, 0.82, 3.41], "O74": [4.01, 7.81, 5.34], "O75": [1.78, 0.65, 6.67], "O76": [6.71, 6.66, 5.12], "O77": [5.5, 5.04, 9.3], "O78": [10.02, 6.49, 8.78], "O79": [7.69, 8.11, 1.38], "O80": [3.37, 2.87, 5.1], "O81": [7.11, 1.71, 1.76], "O82": [9.13, 1.43, 7.29], "O83": [5.59, 9.62, 0.63], "O84": [3.95, 8.03, 9.59], "O85": [6.5, 5.83, 2.6], "O86": [10.93, 1.62, 8.85], "O87": [5.53, 8.53, 3.12], "O88": [6.33, 1.68, 6.46], "O89": [3.89, 5.17, 3.5], "O90": [9.89, 10.2, 5.06], "O91": [8.23, 9.2, 7.74], "O92": [0.24, 4.96, 3.65], "O93": [4.14, 2.42, 7.94], "O94": [1.62, 7.53, 10.26], "O95": [5.42, 7.16, 7.59], "O96": [10.42, 2.67, 2.74], "O97": [10.18, 7.5, 6.08], "O98": [-0.25, 9.47, 8.3], "O99": [6.72, 7.94, 9.44], "O100": [3.24, 3.76, 10.23], "O101": [8.67, 2.87, 5.01], "O102": [8.14, 6.7, 7.09], "O103": [2.55, 10.19, 9.34], "O104": [8.51, 4.61, 9.43], "O105": [8.79, 5.36, 4.62], "O106": [0.13, 2.18, 5.47], "O107": [5.47, 10.18, 8.47], "O108": [4.74, 5.15, 6.16], "O109": [8.63, 8.07, 3.82], "O110": [5.2, 0.76, 3.4], "O111": [9.16, 2.33, 0.44], "O112": [2.15, 3.59, 2.28], "Al113": [0.94, 4.82, 8.92]}}, "gap_in_hse06_ev": 4.9, "gap_in_r2scan_ev": 3.96, "levels": [{"charges": "+3/+2", "above_valence_edge_in_hse06_ev": 4.81, "below_conduction_edge_in_hse06_ev": 0.09, "above_valence_edge_in_r2scan_ev": 4.02}, {"charges": "+2/+1", "above_valence_edge_in_hse06_ev": 3.46, "below_conduction_edge_in_hse06_ev": 1.44, "above_valence_edge_in_r2scan_ev": 2.85}, {"charges": "+3/+1", "above_valence_edge_in_hse06_ev": 4.13, "below_conduction_edge_in_hse06_ev": 0.76, "above_valence_edge_in_r2scan_ev": 3.43}], "vertical_levels": [{"from_charge": "+2", "to_charge": "+3", "above_valence_edge_in_hse06_ev": 1.86, "below_conduction_edge_in_hse06_ev": 3.04}, {"from_charge": "+1", "to_charge": "+2", "above_valence_edge_in_hse06_ev": 1.69, "below_conduction_edge_in_hse06_ev": 3.21}], "u_by_charge_in_hse06_ev": {"+2": -1.35}, "states_in_hse06": [{"charge": "+3", "unpaired_electrons": 0, "lowest_of_the_charges_tried_at_fermi_levels": "below 4.13 eV", "formation_energy_in_r2scan_ev": -7.13, "correction_included_in_hse06_ev": 1.82, "bonds_of_the_added_Al": "O at 1.89, N at 1.92, N at 1.93, N at 1.94 Å", "Al_atoms_that_moved_over_1.2_angstrom_and_may_have_moved_the_defect": 1, "unpaired_electrons_tried_in_either_method": [0], "starts": {"HSE06": 1, "r²SCAN": 10}, "largest_force_ev_per_angstrom": 0.049, "relaxed_positions_of_atoms_that_moved_over_0.15_angstrom": {"Al5": [8.72, 1.08, 5.71], "Al9": [10.02, 4.04, 5.27], "Al11": [2.0, 4.57, 0.66], "Al14": [7.32, 4.86, 3.72], "Al19": [2.47, 7.56, 8.77], "Al21": [0.92, 0.31, 5.01], "Al22": [9.98, 4.59, 2.56], "Al25": [8.84, 5.2, 7.83], "Al26": [10.72, 2.44, 7.34], "Al37": [3.41, 6.41, 6.5], "Al40": [1.76, 4.01, 5.86], "Al42": [3.25, 1.73, 6.49], "Al47": [3.63, 4.2, 8.46], "N51": [10.34, 4.31, 7.2], "N55": [2.68, 5.84, 8.23], "N56": [0.47, 4.4, -0.48], "N58": [1.99, 5.81, 5.38], "O66": [1.96, 3.51, 7.58], "O68": [7.62, 0.36, 4.52], "O71": [8.32, 3.94, 2.59], "O77": [5.3, 5.0, 9.1], "O80": [3.17, 3.03, 5.26], "O88": [6.5, 1.55, 6.44], "O90": [9.89, 10.45, 5.1], "O92": [0.24, 4.99, 3.85], "O93": [4.25, 2.43, 7.81], "O96": [10.44, 2.85, 2.55], "O101": [8.7, 2.77, 5.19], "O104": [8.29, 4.79, 9.55], "O106": [0.45, 2.8, 5.52], "O108": [4.64, 5.09, 6.3], "O111": [9.17, 2.48, 0.35], "Al113": [0.96, 4.94, 8.32]}}, {"charge": "+2", "unpaired_electrons": 1, "carriers": "on or beside the defect", "formation_energy_in_r2scan_ev": -3.11, "correction_included_in_hse06_ev": 0.91, "bonds_of_the_added_Al": "O at 1.74, O at 1.83, N at 1.88, Al at 2.55 Å", "Al_atoms_that_moved_over_1.2_angstrom_and_may_have_moved_the_defect": 1, "atoms_with_most_spin": [{"atom": "Al113", "spin": 0.32}, {"atom": "Al40", "spin": 0.18, "from_the_added_atom_angstrom": 2.6, "bonds": "O at 1.84, N at 1.87, N at 2.00, N at 2.01, Al at 2.55 Å"}, {"atom": "N55", "spin": 0.17, "from_the_added_atom_angstrom": 2.8, "bonds": "Al at 1.82, Al at 1.85, Al at 1.92, Al at 2.00 Å"}, {"atom": "N51", "spin": 0.1, "from_the_added_atom_angstrom": 2.6, "bonds": "Al at 1.86, Al at 1.93, Al at 1.94, Al at 2.01 Å"}], "unpaired_electrons_tried_in_either_method": [1], "starts": {"HSE06": 1, "r²SCAN": 19}, "largest_force_ev_per_angstrom": 0.045, "relaxed_positions_of_atoms_that_moved_over_0.15_angstrom": {"Al5": [9.08, 1.26, 5.73], "Al9": [10.26, 3.78, 5.33], "Al14": [7.33, 4.85, 3.57], "Al22": [9.95, 4.74, 2.94], "Al26": [11.25, 2.55, 7.4], "Al31": [9.27, 4.54, 11.07], "Al37": [3.68, 6.49, 6.4], "Al40": [1.48, 5.13, 6.95], "Al43": [3.22, 7.52, 1.0], "Al47": [3.57, 4.13, 8.49], "Al48": [5.18, 6.73, 9.48], "N49": [9.86, 6.02, 1.58], "N51": [10.45, 4.29, 7.11], "N55": [2.99, 5.84, 8.07], "N56": [0.29, 4.39, -0.21], "N58": [2.06, 6.08, 5.45], "O66": [2.06, 3.44, 7.42], "O71": [8.34, 4.04, 2.23], "O75": [1.78, 0.8, 6.71], "O76": [6.75, 6.56, 4.97], "O77": [5.29, 4.92, 9.16], "O78": [9.78, 6.53, 8.75], "O82": [8.84, 1.34, 7.41], "O84": [3.8, 8.05, 9.72], "O91": [8.15, 9.12, 7.84], "O92": [0.4, 4.84, 4.07], "O94": [1.24, 7.2, 10.0], "O96": [10.33, 2.88, 2.81], "O99": [6.56, 7.9, 9.44], "O102": [8.13, 6.67, 6.94], "O104": [8.27, 4.68, 9.62], "O105": [8.88, 5.38, 4.32], "O106": [0.13, 2.26, 5.61], "O111": [9.16, 2.56, 0.38], "Al113": [0.38, 5.82, 9.15]}}, {"charge": "+1", "unpaired_electrons": 0, "carriers": "on or beside the defect", "lowest_of_the_charges_tried_at_fermi_levels": "above 4.13 eV", "formation_energy_in_r2scan_ev": -0.27, "correction_included_in_hse06_ev": 0.3, "bonds_of_the_added_Al": "O at 1.75, O at 1.86, N at 1.93, Al at 2.45 Å", "Al_atoms_that_moved_over_1.2_angstrom_and_may_have_moved_the_defect": 2, "other_minima": [{"uncorrected_energy_over_this_in_hse06_ev": 0.93, "unpaired_electrons": 2, "carriers": "some trapped elsewhere in the film"}], "unpaired_electrons_tried_in_either_method": [0, 2], "starts": {"HSE06": 2, "r²SCAN": 35}, "largest_force_ev_per_angstrom": 0.017, "relaxed_positions_of_atoms_that_moved_over_0.15_angstrom": {"Al2": [1.01, 2.25, 2.45], "Al5": [9.1, 1.25, 5.75], "Al9": [10.26, 3.76, 5.31], "Al14": [7.31, 4.91, 3.55], "Al15": [8.71, 6.93, 5.18], "Al18": [5.73, 7.92, 4.69], "Al20": [6.47, 5.83, 6.59], "Al22": [9.97, 4.76, 2.95], "Al26": [11.34, 2.62, 7.4], "Al27": [6.06, 7.38, 1.67], "Al28": [7.25, 9.01, 10.43], "Al30": [2.11, 5.41, 3.66], "Al31": [9.28, 4.55, 11.08], "Al35": [1.15, 7.71, 5.77], "Al37": [3.79, 6.48, 6.47], "Al40": [1.34, 5.26, 7.05], "Al42": [3.39, 1.79, 6.45], "Al47": [3.57, 4.14, 8.52], "Al48": [4.97, 6.6, 9.4], "N49": [9.83, 6.05, 1.6], "N51": [10.42, 4.29, 7.06], "N52": [2.19, 8.51, 7.21], "N53": [4.66, 6.55, 0.8], "N55": [3.45, 5.98, 8.28], "N56": [0.28, 4.43, -0.17], "N58": [2.11, 6.09, 5.56], "O66": [2.06, 3.64, 7.53], "O69": [6.3, 9.15, 5.83], "O71": [8.35, 4.06, 2.21], "O72": [9.32, 0.47, 2.47], "O75": [1.84, 0.85, 6.72], "O76": [6.79, 6.5, 4.88], "O77": [5.35, 4.72, 9.34], "O78": [9.73, 6.55, 8.81], "O79": [7.68, 8.02, 1.22], "O82": [8.74, 1.26, 7.42], "O84": [3.71, 8.15, 9.74], "O85": [6.43, 5.83, 2.4], "O91": [8.15, 9.05, 7.92], "O92": [0.42, 4.88, 4.09], "O94": [1.28, 7.28, 10.13], "O95": [5.52, 7.14, 7.33], "O96": [10.34, 2.9, 2.87], "O99": [6.43, 7.83, 9.42], "O102": [8.19, 6.63, 6.89], "O103": [2.45, 10.31, 9.39], "O104": [8.32, 4.62, 9.6], "O105": [8.9, 5.36, 4.31], "O106": [0.15, 2.25, 5.64], "O108": [4.87, 5.09, 6.1], "O111": [9.18, 2.53, 0.41], "Al113": [0.39, 5.92, 9.21]}}]}